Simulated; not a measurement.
{"formula": "GdPuSe2", "space_group": "R-3m", "property": "magnetic ground state among collinear orders", "method": {"name": "r²SCAN+rVV10", "program": "dft", "known_error": "On compounds of Ce, Yb and the actinides in our tests, it told rightly whether a magnet has a net moment or is an antiferromagnet in 29 of 41, and gave moments to 30 of 43 that have no magnetic order."}, "notes": ["The moments are spins alone, and a site's is that within a sphere whose radius is about 0.4 of its atom's shortest bond.", "The values with spin–orbit coupling rest on a further run, with no atom moved and the spins started along c. All the others leave it out. A small change in an actinide's spin doesn't show that the coupling matters little.", "A partly filled 5f shell has several states in r²SCAN, and a calculation can end in one that is up to 0.1 eV per atom above the lowest, with another gap and another ranking of the magnetic orders. In our tests, r²SCAN's volumes for metals with moments on plutonium ran from 6% too small to 10% too large.", "The moments on plutonium are the spins alone, without the orbital moment, which opposes the spin and is usually as large or larger. The real moments on plutonium, and their order, may be quite different, and in many such metals they vanish. With five 5f electrons plutonium's real moment is about 1 μB at most, and with six it is zero, so a larger spin here doesn't mean a larger real moment.", "The fillings of the 5f orbitals in these states weren't compared, so some of the difference between them may not be a coupling of the spins.", "DFT can miss strong correlation in the 5f bands of plutonium, so the real states at the Fermi level may be quite different.", "r²SCAN+rVV10 can give a metal moments that are too large, or that the real one lacks, and can choose the wrong order."], "caution": "Some of these results are doubtful; see the notes after them.", "structure": {"cell": {"a": 4.072, "c": 20.699}, "sites": [["Gd", "3a", 0, 0, 0], ["Pu", "3b", 0, 0, 0.5], ["Se", "6c", 0, 0, 0.252]], "relaxed_in": "r²SCAN+rVV10", "starting_structure": "a guess, made by putting other elements into another crystal's structure, and relaxing or resizing it with learned potentials"}, "values": {"magnetic_order": "ferrimagnetic", "kind_of_order_is_decided_in_this_method": true, "net_moment_μB_per_formula_unit": 1.38, "magnetisation_T": 0.16, "site_moments_μB": {"Gd": 7.03, "Pu": -5.15}, "spin_polarisation_at_fermi_level_percent": -61, "with_spin_orbit": {"sizes_of_spin_moments_μB": {"Gd": 7.01, "Pu": 4.91}, "net_spin_moment_μB_per_formula_unit": 1.62}, "without_it_on_the_same_k_points": {"sizes_of_spin_moments_μB": {"Gd": 7.03, "Pu": 5.15}, "net_spin_moment_μB_per_formula_unit": 1.39}, "list_of_orders": [{"order": "the ground state's order (spins opposed in none of the Pu–Pu pairs at 4.12 Å, none at 7.19 Å and all of the Gd–Pu pairs at 4.14 Å)", "energy_meV_per_magnetic_atom": -35}, {"order": "spins opposed in 2/3 of the Pu–Pu pairs at 4.12 Å, 2/3 at 7.19 Å and 1/3 of the Gd–Pu pairs at 4.14 Å", "energy_meV_per_magnetic_atom": -13.6}, {"order": "parallel spins", "energy_meV_per_magnetic_atom": 0}]}, "ground_state": {"method": "r²SCAN+rVV10", "program": "dft", "energy_above_hull_meV_per_atom": 0}, "notes_on_the_results": {"notes": ["By their coarse meshes of k-points, the list's energies can be several meV off.", "The polarisation is averaged over about 0.1 eV, and is negative since it favours the minority spin.", "Spins are parallel out to 4.07 Å, and opposed in all of the Gd–Pu pairs at 4.17 Å and in all at 5.83 Å.", "This is the lowest state found from seven collinear starts. The list's distances and energies, per Gd or Pu atom, are from rougher runs with fewer k-points, on the structure relaxed from parallel spins. With the two compared states relaxed and with the full k-points, this state lies 38 meV per Gd or Pu atom below parallel spins. The list leaves out further states, from +3.8 up."]}}